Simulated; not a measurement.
{"formula": "UAl3", "space_group": "Pm-3m", "property": "relaxed structure and ground state", "method": {"name": "r²SCAN", "program": "dft", "spin_orbit_shift_from": {"band gap": "r²SCAN+SOC", "formation energy": "r²SCAN+SOC"}, "in_general": "The crystal is relaxed with density functional theory in a plane-wave PAW code, using r²SCAN, a meta-GGA functional, with spin. DFT starts from a learned potential's guess (PET-MAD or PET-OMat) where that lies near the starting structure, and from the starting structure too where the guess goes far. A few collinear magnetic orders are tried wherever a moment survives, and the relaxation keeps the starting symmetry unless such an order lowers it. All this is at 0 K, for perfectly ordered crystals, without zero-point energy, spin–orbit coupling, a Hubbard U or long-range dispersion forces.", "caveats": ["The moments on uranium are the spins alone, without the orbital moment, which opposes the spin and is usually as large or larger. The real moments on uranium, and their order, may be quite different, and in many such metals they vanish.", "DFT can miss strong correlation in the 5f bands of uranium, so the real states at the Fermi level may be quite different.", "In our tests, r²SCAN's volumes for metals with moments on uranium ran from 4% too small to 7% too large."]}, "notes": ["A partly filled 5f shell has several states in r²SCAN, and a calculation can end in one that is up to 0.1 eV per atom above the lowest, with another gap and another ranking of the magnetic orders. In our tests, r²SCAN's volumes for metals with moments on uranium ran from 4% too small to 7% too large.", "The moments on uranium are the spins alone, without the orbital moment, which opposes the spin and is usually as large or larger. The real moments on uranium, and their order, may be quite different, and in many such metals they vanish.", "Uranium has no stable isotope, so this crystal is radioactive."], "caution": "Some of these results are doubtful; see the notes after them.", "values": {"volume_Å3_per_atom": 19.71, "density_g_per_cm3": 6.72, "formation_energy_eV_per_atom": -0.284, "cohesive_energy_eV_per_atom": 4.34, "band_gap_eV": 0.0, "formation_energy_with_spin_orbit_eV_per_atom": -0.289, "band_gap_with_spin_orbit_eV": 0.0, "magnetic_order": "antiferromagnetic", "net_spin_moment_μB_per_formula_unit": 0.0, "largest_atomic_spin_moment_μB": 2.31}, "structure": {"cell": {"a": 4.288}, "sites": [["U", "1a", 0, 0, 0], ["Al", "3c", 0, 0.5, 0.5]], "relaxed_in": "r²SCAN", "starting_structure": "a calculated one from the Materials Project", "before_relaxation": {"space_group": "Pm-3m", "cell": {"a": 4.28}, "sites": [["U", "1a", 0, 0, 0], ["Al", "3c", 0, 0.5, 0.5]]}}, "notes_on_the_results": {"notes": ["Relaxed UAl₃: space group Pm-3m, 4 atoms in the primitive cell, 19.71 Å³ per atom, 6.72 g/cm³", "Neighbours: U has 12 Al at 3.03 Å [cuboctahedron]. Al has 4 U at 3.03 Å and 8 Al at 3.03 Å [cuboctahedron].", "Formation energy: −0.284 eV per atom, from α-U (space group Cmcm) and fcc Al (space group Fm-3m).", "Cohesive energy: 4.34 eV per atom, from free atoms. The elements' own are U 5.46, Al 3.59. U's measured enthalpy of sublimation is 5.5 eV (the OECD NEA's Chemical Thermodynamics). The method's error in an element's own can carry over to a compound's. The calculated values leave out spin–orbit coupling, which raises the cohesive energy of this crystal by 0.01 eV per atom, to 4.35. That estimate combines the change in its formation energy with those in the elements' own cohesive energies.", "Magnetism: antiferromagnetic, with no net moment. Spins are opposed in all of the U–U pairs at 4.29 Å and in none at 6.06 Å. The spins form alternating (111) layers, 2.5 Å apart. The moments within atomic spheres, whose radii are about 0.4 of each atom's shortest bond and so grow with it, are U ±2.31 μB.", "This is the lowest state found from five collinear starts. On the structure relaxed from parallel spins, rougher runs with fewer k-points give the states these energies in meV per U, by the share of U–U pairs that are opposed: this order (all at 4.29 Å), −154; 2/3 at 4.29 Å, −101; 1/3 at 4.29 Å, −49; parallel, 0. With the full k-points, and relaxed only where that promised a gain, this state lies 150 meV per U below parallel spins. Relaxing this order promised next to no gain, so its structure is the one to which the parallel start relaxed. The list leaves out the state without moments, which lies at +720.", "The fillings of the 5f orbitals in these states weren't compared, so some of the difference between them may not be a coupling of the spins. A test from parallel spins can end in the filling that they have here, and so can't rule that out.", "Band gap (r²SCAN): none, so it is a metal. The density of states at the Fermi level, averaged over about 0.1 eV, is 0.50 per eV per atom. DFT can miss strong correlation in the 5f bands of uranium, so the real states at the Fermi level may be quite different.", "In r²SCAN it is a metal with spin–orbit coupling and without it. The coupling raises the density of states at the Fermi level by 0.08 per eV per atom, to 0.58.", "Spin moments in μB with the coupling (and without it, on the same k-mesh), given without their signs, and started from the ground state's own along c: U 2.17 (2.32). Orbital moments aren't counted.", "In r²SCAN the coupling lowers the formation energy by 0.005 eV per atom, to −0.289."]}, "run_times": {"this_calculation": ["r²SCAN single point, 8 runs: from 3 s (4 atoms, 500 k-points, light settings) to 44 s (8 atoms, 8×8×8 k-mesh, spin-polarised) on 4 vCPUs, summing to 2.1 min.", "r²SCAN relaxation (4 atoms, 500 k-points, spin-polarised, 5 steps): 29 s on 4 vCPUs (Intel Xeon).", "r²SCAN relaxation (4 atoms, 2,916 k-points, spin-polarised, 4 steps): 19 s on 16 vCPUs (Intel Xeon).", "r²SCAN single point with band energies (8 atoms, 8×8×8 k-mesh, bands at 68 k-points, spin-polarised): 11 s on 16 vCPUs (Intel Xeon).", "r²SCAN single point with density of states (8 atoms, 5×5×5 k-mesh, 10×10×10 k-mesh for the density of states, spin-polarised): 17 s on 4 vCPUs (Intel Xeon).", "r²SCAN+SOC single point with density of states (8 atoms, 5×5×5 k-mesh, 10×10×10 k-mesh for the density of states): 27 s on 16 vCPUs (AMD EPYC).", "Together these used 27 vCPU-minutes."]}}